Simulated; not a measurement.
{"series": "exchange with a surface group, as the strain changes (reaction: BH₃(g) + H* → BH₂* + H₂(g); crystal: Si; face: (001)-2×1; cover of the other sites: H; at a surface Si atom)", "what_changes": "the strain", "about": "These values are gathered from the members' own records, and the series may have further members that aren't given here. A pair of members is compared in the methods that have both. The methods disagree on it if two put it in opposite orders, each by more than any stated margin, and it's otherwise too close to tell if one is within that margin. Signs are counted likewise. A percentage is null where the mean size is within the margin. Agreement between methods doesn't show that they're right.", "quantities": [{"quantity": "the largest rise on the whole way from the reactants to the products, any desorption included, in eV", "methods_and_checks": [{"for": ["strained by −3.0% in its plane", "none"], "about": "Plane-wave PAW DFT on slabs in the DFT code, with no zero-point terms. A learned potential proposed the structures, r²SCAN+rVV10 converged them, and any other method is a single point on those. This sort of step hasn't been checked against measurements. Where 17 of our saddles' energies from the gas were set against experiments, mostly for small molecules on silicon and metals, r²SCAN+rVV10 was off by 0.38 eV on average (70% of their mean size), and too low in 16. On the same structures the error was 0.30 eV (55%) in rev-vdW-DF2, 0.28 eV (51%) in RPBE. RPBE has no dispersion term, so can put a state that dispersion binds, as it does a large adsorbed molecule, far too high. The methods' agreement is therefore also counted without it."}, {"for": ["strained by −1.5% in its plane", "strained by +1.5% in its plane", "strained by +3.0% in its plane"], "about": "Plane-wave PAW DFT on slabs in the DFT code, with no zero-point terms. A learned potential proposed the structures, r²SCAN+rVV10 converged them, and any other method is a single point on those. This sort of step hasn't been checked against measurements. Where 17 of our saddles' energies from the gas were set against experiments, mostly for small molecules on silicon and metals, r²SCAN+rVV10 was off by 0.38 eV on average (70% of their mean size), and too low in 16. On the same structures the error was 0.30 eV (55%) in rev-vdW-DF2, 0.28 eV (51%) in RPBE. RPBE has no dispersion term, so can put a state that dispersion binds, as it does a large adsorbed molecule, far too high. The methods' agreement is therefore also counted without it. A value “on a cluster” is a hybrid's on the slab, corrected to the named method on a cluster that is cut from it, and so isn't independent of that hybrid's."}], "members": [{"member": "strained by −3.0% in its plane", "note": "No path was found."}, {"member": "strained by −1.5% in its plane", "note": "No saddle was found. Its own record lists a doubt. Its path starts with one bond already parted, for which no saddle was located.", "r²SCAN+rVV10": 0.82, "CCSD(T) on a cluster": 0.72, "HSE06-D3(BJ)": 0.88, "rev-vdW-DF2": 0.71, "RPBE": 0.62, "ωB97M-V": 0.81}, {"member": "none", "note": "No path was found."}, {"member": "strained by +1.5% in its plane", "note": "No saddle was found. Its own record lists a doubt. Its path starts with one bond already parted, for which no saddle was located.", "r²SCAN+rVV10": 0.77, "CCSD(T) on a cluster": 0.7, "HSE06-D3(BJ)": 0.83, "rev-vdW-DF2": 0.68, "RPBE": 0.64, "ωB97M-V": 0.78}, {"member": "strained by +3.0% in its plane", "note": "Only a later part of the step has a saddle."}], "agreement": {"margin": 0.03, "all methods but CCSD(T) on a cluster and RPBE": {"on_each_member's_sign": {"agree": 2, "disagree": 0}, "on_each_pair's_order": {"agree": 0, "disagree": 0, "too_close_to_tell": 1}}, "all methods": {"on_each_member's_sign": {"agree": 2, "disagree": 0}, "on_each_pair's_order": {"agree": 0, "disagree": 0, "too_close_to_tell": 1}}, "HSE06-D3(BJ) against r²SCAN+rVV10": {"on_each_member's_sign": {"agree": 2, "disagree": 0}, "on_each_pair's_order": {"agree": 1, "disagree": 0}, "mean_difference": 0.06, "mean_absolute_difference_as_percent_of_the_mean_size": 7.5, "mean_absolute_difference_in_changes_between_members_as_percent_of_their_mean_size": 0.0}, "rev-vdW-DF2 against r²SCAN+rVV10": {"on_each_member's_sign": {"agree": 2, "disagree": 0}, "on_each_pair's_order": {"agree": 0, "disagree": 0, "too_close_to_tell": 1}, "mean_difference": -0.1, "mean_absolute_difference_as_percent_of_the_mean_size": 12.6, "mean_absolute_difference_in_changes_between_members_as_percent_of_their_mean_size": 40.0}, "ωB97M-V against r²SCAN+rVV10": {"on_each_member's_sign": {"agree": 2, "disagree": 0}, "on_each_pair's_order": {"agree": 0, "disagree": 0, "too_close_to_tell": 1}, "mean_difference": 0.0, "mean_absolute_difference_as_percent_of_the_mean_size": 1.3, "mean_absolute_difference_in_changes_between_members_as_percent_of_their_mean_size": 40.0}, "CCSD(T) on a cluster against r²SCAN+rVV10": {"on_each_member's_sign": {"agree": 2, "disagree": 0}, "on_each_pair's_order": {"agree": 0, "disagree": 0, "too_close_to_tell": 1}, "mean_difference": -0.085, "mean_absolute_difference_as_percent_of_the_mean_size": 10.7, "mean_absolute_difference_in_changes_between_members_as_percent_of_their_mean_size": 60.0}, "RPBE against r²SCAN+rVV10": {"on_each_member's_sign": {"agree": 2, "disagree": 0}, "on_each_pair's_order": {"agree": 0, "disagree": 0, "too_close_to_tell": 1}, "mean_difference": -0.165, "mean_absolute_difference_as_percent_of_the_mean_size": 20.8, "mean_absolute_difference_in_changes_between_members_as_percent_of_their_mean_size": 140.0}}}, {"quantity": "the reaction energy, in eV", "methods_and_checks": [{"for": ["strained by −3.0% in its plane", "none"], "about": "Plane-wave PAW DFT on slabs in the DFT code, with no zero-point terms. A learned potential proposed the structures, r²SCAN+rVV10 converged them, and any other method is a single point on those. This sort of step hasn't been checked against measurements. Where 17 of our saddles' energies from the gas were set against experiments, mostly for small molecules on silicon and metals, r²SCAN+rVV10 was off by 0.38 eV on average (70% of their mean size), and too low in 16. On the same structures the error was 0.30 eV (55%) in rev-vdW-DF2, 0.28 eV (51%) in RPBE. RPBE has no dispersion term, so can put a state that dispersion binds, as it does a large adsorbed molecule, far too high. The methods' agreement is therefore also counted without it."}, {"for": ["strained by −1.5% in its plane", "strained by +1.5% in its plane", "strained by +3.0% in its plane"], "about": "Plane-wave PAW DFT on slabs in the DFT code, with no zero-point terms. A learned potential proposed the structures, r²SCAN+rVV10 converged them, and any other method is a single point on those. This sort of step hasn't been checked against measurements. Where 17 of our saddles' energies from the gas were set against experiments, mostly for small molecules on silicon and metals, r²SCAN+rVV10 was off by 0.38 eV on average (70% of their mean size), and too low in 16. On the same structures the error was 0.30 eV (55%) in rev-vdW-DF2, 0.28 eV (51%) in RPBE. RPBE has no dispersion term, so can put a state that dispersion binds, as it does a large adsorbed molecule, far too high. The methods' agreement is therefore also counted without it. A value “on a cluster” is a hybrid's on the slab, corrected to the named method on a cluster that is cut from it, and so isn't independent of that hybrid's."}], "members": [{"member": "strained by −3.0% in its plane", "note": "Its own record lists a doubt.", "r²SCAN+rVV10": -0.14, "HSE06-D3(BJ)": -0.14, "rev-vdW-DF2": -0.23, "RPBE": 0.04, "ωB97M-V": 0.1}, {"member": "strained by −1.5% in its plane", "note": "Its own record lists a doubt.", "r²SCAN+rVV10": -0.04, "CCSD(T) on a cluster": 0.11, "HSE06-D3(BJ)": -0.05, "rev-vdW-DF2": -0.1, "RPBE": 0.17, "ωB97M-V": 0.12}, {"member": "none", "note": "Its own record lists a doubt.", "r²SCAN+rVV10": -0.14, "HSE06-D3(BJ)": -0.16, "rev-vdW-DF2": -0.24, "RPBE": 0.03, "ωB97M-V": 0.1}, {"member": "strained by +1.5% in its plane", "note": "Its own record lists a doubt.", "r²SCAN+rVV10": -0.09, "CCSD(T) on a cluster": 0.08, "HSE06-D3(BJ)": -0.1, "rev-vdW-DF2": -0.15, "RPBE": 0.11, "ωB97M-V": 0.08}, {"member": "strained by +3.0% in its plane", "note": "Its own record lists a doubt.", "r²SCAN+rVV10": -0.12, "CCSD(T) on a cluster": 0.05, "HSE06-D3(BJ)": -0.13, "rev-vdW-DF2": -0.18, "RPBE": 0.07, "ωB97M-V": 0.05}], "agreement": {"margin": 0.03, "all methods but RPBE and CCSD(T) on a cluster": {"on_each_member's_sign": {"agree": 0, "disagree": 5}, "on_each_pair's_order": {"agree": 2, "disagree": 2, "too_close_to_tell": 6}}, "all methods": {"on_each_member's_sign": {"agree": 0, "disagree": 5}, "on_each_pair's_order": {"agree": 1, "disagree": 2, "too_close_to_tell": 7}}, "HSE06-D3(BJ) against r²SCAN+rVV10": {"on_each_member's_sign": {"agree": 5, "disagree": 0}, "on_each_pair's_order": {"agree": 6, "disagree": 0, "too_close_to_tell": 4}, "mean_difference": -0.01, "mean_absolute_difference_as_percent_of_the_mean_size": 9.4, "mean_absolute_difference_in_changes_between_members_as_percent_of_their_mean_size": 16.0}, "rev-vdW-DF2 against r²SCAN+rVV10": {"on_each_member's_sign": {"agree": 5, "disagree": 0}, "on_each_pair's_order": {"agree": 6, "disagree": 0, "too_close_to_tell": 4}, "mean_difference": -0.074, "mean_absolute_difference_as_percent_of_the_mean_size": 69.8, "mean_absolute_difference_in_changes_between_members_as_percent_of_their_mean_size": 44.0}, "ωB97M-V against r²SCAN+rVV10": {"on_each_member's_sign": {"agree": 0, "disagree": 5}, "on_each_pair's_order": {"agree": 2, "disagree": 0, "too_close_to_tell": 8}, "mean_difference": 0.196, "mean_absolute_difference_as_percent_of_the_mean_size": 184.9, "mean_absolute_difference_in_changes_between_members_as_percent_of_their_mean_size": 92.0}, "RPBE against r²SCAN+rVV10": {"on_each_member's_sign": {"agree": 0, "disagree": 4, "too_close_to_tell": 1}, "on_each_pair's_order": {"agree": 6, "disagree": 0, "too_close_to_tell": 4}, "mean_difference": 0.19, "mean_absolute_difference_as_percent_of_the_mean_size": 179.2, "mean_absolute_difference_in_changes_between_members_as_percent_of_their_mean_size": 40.0}, "CCSD(T) on a cluster against r²SCAN+rVV10": {"on_each_member's_sign": {"agree": 0, "disagree": 3}, "on_each_pair's_order": {"agree": 1, "disagree": 0, "too_close_to_tell": 2}, "mean_difference": 0.163, "mean_absolute_difference_as_percent_of_the_mean_size": 196.0, "mean_absolute_difference_in_changes_between_members_as_percent_of_their_mean_size": 25.0}}}, {"quantity": "the adsorption energy, in eV", "methods_and_checks": ["Plane-wave PAW DFT on slabs in the DFT code, with no zero-point terms. A learned potential proposed the structures, r²SCAN+rVV10 converged them, and any other method is a single point on those. This sort of step hasn't been checked against measurements. Where 17 of our saddles' energies from the gas were set against experiments, mostly for small molecules on silicon and metals, r²SCAN+rVV10 was off by 0.38 eV on average (70% of their mean size), and too low in 16. On the same structures the error was 0.30 eV (55%) in rev-vdW-DF2, 0.28 eV (51%) in RPBE. RPBE has no dispersion term, so can put a state that dispersion binds, as it does a large adsorbed molecule, far too high. The methods' agreement is therefore also counted without it. A value “on a cluster” is a hybrid's on the slab, corrected to the named method on a cluster that is cut from it, and so isn't independent of that hybrid's."], "members": [{"member": "strained by −1.5% in its plane", "note": "Its own record lists a doubt. Its path starts with one bond already parted, for which no saddle was located.", "r²SCAN+rVV10": -0.86, "CCSD(T) on a cluster": -0.61, "HSE06-D3(BJ)": -0.93, "rev-vdW-DF2": -0.81, "RPBE": -0.46, "ωB97M-V": -0.68}, {"member": "strained by +1.5% in its plane", "note": "Its own record lists a doubt. Its path starts with one bond already parted, for which no saddle was located.", "r²SCAN+rVV10": -0.87, "CCSD(T) on a cluster": -0.62, "HSE06-D3(BJ)": -0.93, "rev-vdW-DF2": -0.83, "RPBE": -0.49, "ωB97M-V": -0.7}, {"member": "strained by +3.0% in its plane", "note": "Its own record lists a doubt. Its path starts with one bond already parted, for which no saddle was located.", "r²SCAN+rVV10": -0.87, "CCSD(T) on a cluster": -0.62, "HSE06-D3(BJ)": -0.93, "rev-vdW-DF2": -0.83, "RPBE": -0.5, "ωB97M-V": -0.7}], "agreement": {"margin": 0.03, "all methods but CCSD(T) on a cluster and RPBE": {"on_each_member's_sign": {"agree": 3, "disagree": 0}, "on_each_pair's_order": {"agree": 0, "disagree": 0, "too_close_to_tell": 3}}, "all methods": {"on_each_member's_sign": {"agree": 3, "disagree": 0}, "on_each_pair's_order": {"agree": 0, "disagree": 0, "too_close_to_tell": 3}}, "HSE06-D3(BJ) against r²SCAN+rVV10": {"on_each_member's_sign": {"agree": 3, "disagree": 0}, "on_each_pair's_order": {"agree": 0, "disagree": 0, "too_close_to_tell": 3}, "mean_difference": -0.0633, "mean_absolute_difference_as_percent_of_the_mean_size": 7.3, "mean_absolute_difference_in_changes_between_members_as_percent_of_their_mean_size": null}, "rev-vdW-DF2 against r²SCAN+rVV10": {"on_each_member's_sign": {"agree": 3, "disagree": 0}, "on_each_pair's_order": {"agree": 0, "disagree": 0, "too_close_to_tell": 3}, "mean_difference": 0.0433, "mean_absolute_difference_as_percent_of_the_mean_size": 5.0, "mean_absolute_difference_in_changes_between_members_as_percent_of_their_mean_size": null}, "ωB97M-V against r²SCAN+rVV10": {"on_each_member's_sign": {"agree": 3, "disagree": 0}, "on_each_pair's_order": {"agree": 0, "disagree": 0, "too_close_to_tell": 3}, "mean_difference": 0.173, "mean_absolute_difference_as_percent_of_the_mean_size": 20.0, "mean_absolute_difference_in_changes_between_members_as_percent_of_their_mean_size": null}, "CCSD(T) on a cluster against r²SCAN+rVV10": {"on_each_member's_sign": {"agree": 3, "disagree": 0}, "on_each_pair's_order": {"agree": 0, "disagree": 0, "too_close_to_tell": 3}, "mean_difference": 0.25, "mean_absolute_difference_as_percent_of_the_mean_size": 28.8, "mean_absolute_difference_in_changes_between_members_as_percent_of_their_mean_size": null}, "RPBE against r²SCAN+rVV10": {"on_each_member's_sign": {"agree": 3, "disagree": 0}, "on_each_pair's_order": {"agree": 0, "disagree": 0, "too_close_to_tell": 3}, "mean_difference": 0.383, "mean_absolute_difference_as_percent_of_the_mean_size": 44.2, "mean_absolute_difference_in_changes_between_members_as_percent_of_their_mean_size": null}}}]}